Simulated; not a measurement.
{"formula": "CaMnSb2", "space_group": "P4/nmm", "property": "electric field gradients and quadrupole couplings", "method": {"name": "r²SCAN+rVV10", "program": "dft", "known_error": "In our tests on 74 crystals, none a known magnet or with a U, 83 quadrupole couplings lay typically 10% from the measured ones, but small ones can be far off, and in four salts with nearly degenerate d orbitals Fe's Mössbauer splittings were mostly 1.6 to 3 times too large."}, "notes": ["The gradients are for atoms at rest. Vzz is the tensor's principal value of largest size. A coupling is the size of eQVzz/h, for the isotope's tabulated quadrupole moment Q (Stone, IAEA, INDC(NDS)-0833, 2021). A site's number counts its element's sites in the structure's order.", "Spin–orbit coupling is left out, which can move the gradients at and beside Sb. In our tests it moved some heavy elements' by next to nothing, and Bi's in Bi₂Se₃ by over half.", "The gradients are those of the magnetic state, whose order, uneven filling of the orbitals or slight distortion can give a site a gradient or an asymmetry that the structure's symmetry forbids. Where it makes a site's atoms differ, the largest is given. An NQR line leaves out the hyperfine field of that order, which would split it.", "The remaining notes are on the crystal's structure and ground state.", "r²SCAN+rVV10 can give a metal moments that are too large, or that the real one lacks, and can choose the wrong order."], "caution": "Some of these results are doubtful; see the notes after them.", "values": {"sites": {"Ca": {"Vzz_1e21_V_per_m2": -0.05, "asymmetry": 0.0, "isotope": "43Ca", "quadrupole_coupling_size_MHz": 0.047, "highest_NQR_line_MHz": 0.01}, "Mn": {"Vzz_1e21_V_per_m2": 1.31, "asymmetry": 0.0, "isotope": "55Mn", "quadrupole_coupling_size_MHz": 10.5, "highest_NQR_line_MHz": 3.14}, "Sb1": {"Vzz_1e21_V_per_m2": -44.7, "asymmetry": 0.0, "Vzz_axis": "along c", "isotope": "121Sb", "quadrupole_coupling_size_MHz": 587, "highest_NQR_line_MHz": 176}, "Sb2": {"Vzz_1e21_V_per_m2": -1.91, "asymmetry": 0.0, "Vzz_axis": "along c", "isotope": "121Sb", "quadrupole_coupling_size_MHz": 25.1, "highest_NQR_line_MHz": 7.53}}}, "structure": {"origin_choice": 2, "cell": {"a": 4.317, "c": 10.989}, "sites": [["Ca", "2c", 0.25, 0.25, 0.2741], ["Mn", "2a", 0.75, 0.25, 0], ["Sb", "2b", 0.75, 0.25, 0.5], ["Sb", "2c", 0.25, 0.25, 0.8457]], "relaxed_in": "r²SCAN+rVV10", "starting_structure": "a calculated one from the Materials Project"}, "ground_state": {"method": "r²SCAN+rVV10", "program": "dft", "energy_above_hull_meV_per_atom": 0, "magnetic_order": "antiferromagnetic"}, "notes_on_the_results": {"notes": ["By Löwdin's projections, Sb1's p orbital along the axis of Vzz holds 1.52 electrons, and the two across it 1.00 each on average; Sb2's p orbital along the axis of Vzz holds 1.43 electrons, and the two across it 1.41 each on average. These counts move charge from anions to cations, so they compare only between sites with like neighbours, and to about 0.03 electron. They can explain a change of tens of percent in a gradient, but no smaller one.", "At Ca and Mn, a coarser mesh of k-points may change the gradient by up to a quarter, or by 0.04 × 10²¹ V/m² where it is small."]}, "run_times": {"this_property": ["r²SCAN+rVV10 single point with electric field gradients, 2 runs (8 atoms, spin-polarised): 31 s (968 k-points) and 85 s (1,960 k-points) on 16 vCPUs.", "r²SCAN+rVV10 single point (8 atoms, 432 k-points, spin-polarised): 37 s on 16 vCPUs (Intel Xeon).", "Together these used 41 vCPU-minutes."]}}